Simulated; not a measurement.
{"formula": "HfZr5N6", "space_group": "C2/m", "property": "relaxed structure and formation energy", "method": {"name": "r²SCAN", "program": "dft", "known_error": "On compounds other than oxides and halides in our tests, it missed measured formation enthalpies by 0.06 eV per atom and volumes by 1.6% on average. Its competing phases and elements may have used any of our builds. Put on one zero, their energies agreed within 0.13 meV per atom in nine of ten, but about one magnetic run in fifty ended in another state."}, "notes": ["A learned potential took the relaxation's first steps, and DFT finished it. No distortion of lower symmetry was looked for, except any that an order of spins or orbitals brings, so the crystal may be unstable against one.", "The values with spin–orbit coupling rest on a further run, with no atom moved. All the others leave it out.", "The hull is built from a list of measured and predicted phases of these elements, in the same method. Most of those were relaxed by a learned potential and then loosely by DFT, which in a few left the potential's cell as it was.", "In our tests the cohesive energies of 22 transition metals missed by 0.4 eV per atom on average, and a compound carries its elements' errors in proportion.", "The states at the Fermi level are averaged over about 0.1 eV.", "A label such as Zr1 counts that element's sites, in the structure's order.", "The formation energy is relative to hcp Hf, ω-Zr (lower in r²SCAN than its usual form) and N₂ molecules.", "Our list of phases has no other structure of this formula, so none was compared."], "values": {"formation_energy_eV_per_atom": -1.931, "energy_above_hull_meV_per_atom": 27, "cohesive_energy_eV_per_atom": 7.23, "band_gap_eV": 0.0, "states_at_fermi_level_per_eV_per_atom": 0.31, "unenhanced_sommerfeld_coefficient_mJ_per_K2_per_mol_of_atoms": 0.74, "density_g_per_cm3": 8.3, "volume_Å3_per_atom": 11.98, "magnetic_order": "none", "formation_energy_with_spin_orbit_eV_per_atom": -1.93, "band_gap_with_spin_orbit_eV": 0.0, "states_at_fermi_level_with_spin_orbit_per_eV_per_atom": 0.31, "dimensions_of_bonding": 3, "is_polar": false, "nearest_neighbours_Å": {"Hf–N": 2.25, "Zr–N": 2.29}, "neighbours": {"Hf": "6 N at 2.25 Å and 12 Zr (2 at 3.23 and 10 at 3.24 Å) [HfN₆ octahedron]", "Zr1": "6 N (4 at 2.29 and 2 at 2.32 Å), 10 Zr (2 at 3.23 and 8 at 3.24 Å) and 2 Hf at 3.24 Å [ZrN₆ octahedron]", "Zr2": "6 N at 2.29 Å, 9 Zr (4 at 3.23, 4 at 3.24 and 1 at 3.25 Å) and 3 Hf (1 at 3.23 and 2 at 3.24 Å) [ZrN₆ octahedron]", "Zr3": "6 N (4 at 2.29 and 2 at 2.32 Å), 10 Zr (5 at 3.23, 4 at 3.24 and 1 at 3.26 Å) and 2 Hf at 3.24 Å [ZrN₆ octahedron]", "N1": "1 Hf at 2.25 Å and 5 Zr (4 at 2.29 and 1 at 2.32 Å)", "N2": "1 Hf at 2.25 Å and 5 Zr (4 at 2.29 and 1 at 2.32 Å)"}, "lowest_mixture_of_other_formulas": [{"formula": "ZrN", "space_group": "P6_3/mmc", "share_of_atoms": 0.667, "formation_energy_eV_per_atom": -1.953, "structure_is_from": "our own calculations"}, {"formula": "HfZrN2", "space_group": "P6_3/mmc", "share_of_atoms": 0.333, "formation_energy_eV_per_atom": -1.97, "structure_is_from": "Alexandria"}], "energy_above_that_mixture_meV_per_atom": 27}, "structure": {"cell": {"a": 5.607, "b": 9.709, "c": 5.603, "beta": 109.46}, "sites": [["Hf", "2a", 0, 0, 0], ["Zr", "2d", 0, 0.5, 0.5], ["Zr", "4g", 0, 0.3328, 0], ["Zr", "4h", 0, 0.1677, 0.5], ["N", "4i", 0.2456, 0, 0.7536], ["N", "8j", 0.2458, 0.1638, 0.246]], "relaxed_in": "r²SCAN", "before_relaxation": {"source": "a calculated one from the Alexandria database", "space_group": "C2/m", "cell": {"a": 5.64, "b": 9.773, "c": 5.637, "beta": 109.52}, "sites": [["Hf", "2a", 0, 0, 0], ["Zr", "2d", 0, 0.5, 0.5], ["Zr", "4g", 0, 0.3325, 0], ["Zr", "4h", 0, 0.1682, 0.5], ["N", "4i", 0.2446, 0, 0.754], ["N", "8j", 0.2451, 0.1629, 0.2454]]}}, "notes_on_the_results": {"notes": ["Through its 6 N, Hf shares edges with 12 Zr, and corners with 6 Zr. Through their 6 N, Zr1 and Zr3 each share edges with 2 Hf and 10 Zr, and corners with 2 Hf and 4 Zr (Zr–N–Zr 178°). Through its 6 N, Zr2 shares edges with 3 Hf and 9 Zr, and corners with 6 Zr (Zr–N–Zr 178°).", "The ZrN in the mixture lies 16 meV per atom below a measured form, which is in space group Fm-3m (COD 1538058).", "The relaxed crystal is itself among the listed phases, one from Alexandria.", "No lower state came from starting with parallel spins."]}, "run_times": {"relaxation_and_ground_state": ["The learned potential PET-MAD, first guess at the structure, which DFT may not use (12 atoms): 13 s on 4 vCPUs (AMD EPYC).", "r²SCAN single point, 2 runs (12 atoms): 11 s (240 k-points, light settings) and 12 s (4×4×4 k-mesh, spin-polarised) on 4 vCPUs (AMD EPYC).", "r²SCAN single point, 3 runs (12 atoms): from 8 s (240 k-points, spin-polarised, light settings) to 12 s (600 k-points) on 16 vCPUs (AMD EPYC), summing to 30 s.", "r²SCAN relaxation, 2 runs (12 atoms): 13 s (256 k-points, 5 steps) and 15 s (600 k-points, 4 steps) on 16 vCPUs (AMD EPYC).", "r²SCAN single point with band energies (12 atoms, 288 k-points, bands at 452 k-points): 17 s on 16 vCPUs (AMD EPYC).", "r²SCAN single point with density of states (12 atoms, 5×5×5 k-mesh, 10×10×10 k-mesh for the density of states): 10 s on 16 vCPUs (AMD EPYC).", "r²SCAN+SOC single point with density of states (12 atoms, 5×5×5 k-mesh, 10×10×10 k-mesh for the density of states): 33 s on 16 vCPUs (AMD EPYC).", "Together these used 34 vCPU-minutes."]}}